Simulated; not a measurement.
{"series": "Ions by the loss of F from MCpF, in the gas", "what_changes": "the central atom, M", "about": "These values are gathered from the members' own records, and the series may have further members that aren't given here. A pair of members is compared in the methods that have both. The methods disagree on it if two put it in opposite orders, each by more than any stated margin, and it's otherwise too close to tell if one is within that margin. Signs are counted likewise. A percentage is null where the mean size is within the margin. Agreement between methods doesn't show that they're right.", "quantities": [{"quantity": "the threshold at 0 K of dissociative attachment, with the electron on what is lost, in eV", "methods_and_checks": ["A threshold is the least energy that an electron has to bring for the parts at rest, with no barrier or resonance calculated, and a negative one means that the step gives out energy. Single points in PySCF, in a triple-zeta basis with diffuse functions (quadruple zeta for CCSD(T)), on ωB97X-D3(BJ) structures, with a shared spin–orbit shift and, unless the value is vertical, zero-point energy. A member may never have been made. Each ion has the lowest form that any start reached. Other isomers weren't searched for, and may lie lower. Thresholds of attachment aren't checked against measurements."], "members": [{"member": "e⁻ + TiCpF → TiCp + F⁻", "note": "The doublet of TiCp lies too close to its quartet to be sure of its spin.", "ωB97M-V": 3.42, "PBE0-D3(BJ)": 3.38, "r²SCAN-D4": 3.5, "B2GP-PLYP-D3(BJ)": 3.38, "CCSD(T)": 3.45}, {"member": "e⁻ + ZrCpF → ZrCp + F⁻", "note": "The doublet of ZrCp lies too close to its quartet to be sure of its spin.", "ωB97M-V": 3.6, "PBE0-D3(BJ)": 3.48, "r²SCAN-D4": 3.58, "B2GP-PLYP-D3(BJ)": 3.69, "CCSD(T)": 3.66}, {"member": "e⁻ + HfCpF → HfCp + F⁻", "note": "In ωB97M-V, HfCpF is a mixture of spins (⟨S²⟩ is 0.41, against 0.00 for a pure singlet), and no energy is corrected for that. In the reference determinant of CCSD(T), HfCp is a mixture of spins (⟨S²⟩ is 0.97, against 0.75 for a pure doublet), which makes CCSD(T) and B2GP-PLYP-D3(BJ) less sure.", "ωB97M-V": 3.6, "PBE0-D3(BJ)": 3.6, "r²SCAN-D4": 3.74, "B2GP-PLYP-D3(BJ)": 3.6, "CCSD(T)": 3.45}, {"member": "e⁻ + VCpF → VCp + F⁻", "ωB97M-V": 3.36, "PBE0-D3(BJ)": 3.29, "r²SCAN-D4": 3.41, "B2GP-PLYP-D3(BJ)": 3.28, "CCSD(T)": 3.36}, {"member": "e⁻ + CrCpF → CrCp + F⁻", "ωB97M-V": 2.34, "PBE0-D3(BJ)": 2.35, "r²SCAN-D4": 2.44, "B2GP-PLYP-D3(BJ)": 2.25, "CCSD(T)": 2.49}, {"member": "e⁻ + MoCpF → MoCp + F⁻", "ωB97M-V": 3.17, "PBE0-D3(BJ)": 3.16, "r²SCAN-D4": 3.19, "B2GP-PLYP-D3(BJ)": 3.28, "CCSD(T)": 3.24}, {"member": "e⁻ + MnCpF → MnCp + F⁻", "ωB97M-V": 2.23, "PBE0-D3(BJ)": 2.1, "r²SCAN-D4": 2.1, "B2GP-PLYP-D3(BJ)": 2.09, "CCSD(T)": 2.13}, {"member": "e⁻ + NiCpF → NiCp + F⁻", "ωB97M-V": 1.78, "PBE0-D3(BJ)": 1.94, "r²SCAN-D4": 2.25, "B2GP-PLYP-D3(BJ)": 1.29, "CCSD(T)": 1.9}, {"member": "e⁻ + PdCpF → PdCp + F⁻", "note": "The singlet of PdCpF lies too close to its triplet to be sure of its spin. PdCp keeps 1 imaginary mode, of up to 122i cm⁻¹, which pushing the atoms that way didn't remove.", "ωB97M-V": 0.25, "PBE0-D3(BJ)": 0.5, "r²SCAN-D4": 0.86, "B2GP-PLYP-D3(BJ)": 0.35, "CCSD(T)": 0.45}, {"member": "e⁻ + SiCpF → SiCp + F⁻", "ωB97M-V": 3.07, "PBE0-D3(BJ)": 2.88, "r²SCAN-D4": 2.9, "B2GP-PLYP-D3(BJ)": 2.93, "CCSD(T)": 2.97}], "agreement": {"margin": 0.05, "all methods": {"on_each_member's_sign": {"agree": 10, "disagree": 0}, "on_each_pair's_order": {"agree": 41, "disagree": 2, "too_close_to_tell": 2}}, "PBE0-D3(BJ) against ωB97M-V": {"on_each_member's_sign": {"agree": 10, "disagree": 0}, "on_each_pair's_order": {"agree": 44, "disagree": 0, "too_close_to_tell": 1}, "mean_difference": -0.014, "mean_absolute_difference_as_percent_of_the_mean_size": 3.7, "mean_absolute_difference_in_changes_between_members_as_percent_of_their_mean_size": 13.2}, "r²SCAN-D4 against ωB97M-V": {"on_each_member's_sign": {"agree": 10, "disagree": 0}, "on_each_pair's_order": {"agree": 43, "disagree": 1, "too_close_to_tell": 1}, "mean_difference": 0.115, "mean_absolute_difference_as_percent_of_the_mean_size": 6.7, "mean_absolute_difference_in_changes_between_members_as_percent_of_their_mean_size": 23.6}, "B2GP-PLYP-D3(BJ) against ωB97M-V": {"on_each_member's_sign": {"agree": 10, "disagree": 0}, "on_each_pair's_order": {"agree": 43, "disagree": 0, "too_close_to_tell": 2}, "mean_difference": -0.068, "mean_absolute_difference_as_percent_of_the_mean_size": 4.8, "mean_absolute_difference_in_changes_between_members_as_percent_of_their_mean_size": 16.4}, "CCSD(T) against ωB97M-V": {"on_each_member's_sign": {"agree": 10, "disagree": 0}, "on_each_pair's_order": {"agree": 43, "disagree": 0, "too_close_to_tell": 2}, "mean_difference": 0.028, "mean_absolute_difference_as_percent_of_the_mean_size": 3.7, "mean_absolute_difference_in_changes_between_members_as_percent_of_their_mean_size": 12.0}}}, {"quantity": "the threshold at 0 K of dissociative ionisation, in eV", "methods_and_checks": ["A threshold is the least energy that an electron has to bring for the parts at rest, with no barrier or resonance calculated, and a negative one means that the step gives out energy. Single points in PySCF, in a triple-zeta basis with diffuse functions (quadruple zeta for CCSD(T)), on ωB97X-D3(BJ) structures, with a shared spin–orbit shift and, unless the value is vertical, zero-point energy. A member may never have been made. Each ion has the lowest form that any start reached. Other isomers weren't searched for, and may lie lower. The check that follows covers only the members that are marked as within it. On 16 measured thresholds of dissociative ionisation (of halomethanes, three hydrides and three carbonyls), ωB97M-V is off by a mean of 0.25 eV (2.1%), which passes the limit of 3% that was set beforehand, as do its trends."], "members": [{"member": "e⁻ + TiCpF → TiCp⁺ + F + 2 e⁻", "ωB97M-V": 12.16, "PBE0-D3(BJ)": 12.1, "r²SCAN-D4": 12.32, "B2GP-PLYP-D3(BJ)": 12.26, "CCSD(T)": 12.38}, {"member": "e⁻ + ZrCpF → ZrCp⁺ + F + 2 e⁻", "ωB97M-V": 12.28, "PBE0-D3(BJ)": 12.18, "r²SCAN-D4": 12.36, "B2GP-PLYP-D3(BJ)": 12.36, "CCSD(T)": 12.44}, {"member": "e⁻ + HfCpF → HfCp⁺ + F + 2 e⁻", "note": "The methods disagree on the spin of HfCp⁺: the triplet is lower in PBE0-D3(BJ) and r²SCAN-D4, by up to 0.08 eV. The relaxed HfCp⁺ is taken as the singlet in every method. In ωB97M-V, HfCpF is a mixture of spins (⟨S²⟩ is 0.41, against 0.00 for a pure singlet), and no energy is corrected for that. Its own record has more doubts.", "ωB97M-V": 12.9, "PBE0-D3(BJ)": 12.73, "r²SCAN-D4": 12.92, "B2GP-PLYP-D3(BJ)": 12.89, "CCSD(T)": 12.96}, {"member": "e⁻ + VCpF → VCp⁺ + F + 2 e⁻", "ωB97M-V": 12.23, "PBE0-D3(BJ)": 12.15, "r²SCAN-D4": 12.37, "B2GP-PLYP-D3(BJ)": 12.25, "CCSD(T)": 12.39}, {"member": "e⁻ + CrCpF → CrCp⁺ + F + 2 e⁻", "ωB97M-V": 11.93, "PBE0-D3(BJ)": 11.82, "r²SCAN-D4": 12.01, "B2GP-PLYP-D3(BJ)": 11.91, "CCSD(T)": 12.06}, {"member": "e⁻ + MoCpF → MoCp⁺ + F + 2 e⁻", "ωB97M-V": 12.25, "PBE0-D3(BJ)": 12.17, "r²SCAN-D4": 12.41, "B2GP-PLYP-D3(BJ)": 12.26, "CCSD(T)": 12.35}, {"member": "e⁻ + MnCpF → MnCp⁺ + F + 2 e⁻", "ωB97M-V": 12.17, "PBE0-D3(BJ)": 12.04, "r²SCAN-D4": 12.26, "B2GP-PLYP-D3(BJ)": 12.18, "CCSD(T)": 12.28}, {"member": "e⁻ + NiCpF → NiCp⁺ + F + 2 e⁻", "ωB97M-V": 12.04, "PBE0-D3(BJ)": 11.93, "r²SCAN-D4": 12.14, "B2GP-PLYP-D3(BJ)": 12.04, "CCSD(T)": 12.17}, {"member": "e⁻ + PdCpF → PdCp⁺ + F + 2 e⁻", "note": "The singlet of PdCpF lies too close to its triplet to be sure of its spin.", "ωB97M-V": 10.56, "PBE0-D3(BJ)": 10.55, "r²SCAN-D4": 10.86, "B2GP-PLYP-D3(BJ)": 10.47, "CCSD(T)": 10.73}, {"member": "e⁻ + SiCpF → SiCp⁺ (rearranged) + F + 2 e⁻", "note": "SiCp⁺ has 2 new Si–C contacts at a bonding distance (2.14 Å). So this value isn't comparable with an intact ion's.", "ωB97M-V": 11.18, "PBE0-D3(BJ)": 11.11, "r²SCAN-D4": 11.29, "B2GP-PLYP-D3(BJ)": 11.23, "CCSD(T)": 11.26}], "agreement": {"margin": 0.05, "all methods": {"on_each_member's_sign": {"agree": 10, "disagree": 0}, "on_each_pair's_order": {"agree": 38, "disagree": 0, "too_close_to_tell": 7}}, "PBE0-D3(BJ) against ωB97M-V": {"on_each_member's_sign": {"agree": 10, "disagree": 0}, "on_each_pair's_order": {"agree": 40, "disagree": 0, "too_close_to_tell": 5}, "mean_difference": -0.092, "mean_absolute_difference_as_percent_of_the_mean_size": 0.8, "mean_absolute_difference_in_changes_between_members_as_percent_of_their_mean_size": 7.2}, "r²SCAN-D4 against ωB97M-V": {"on_each_member's_sign": {"agree": 10, "disagree": 0}, "on_each_pair's_order": {"agree": 39, "disagree": 0, "too_close_to_tell": 6}, "mean_difference": 0.124, "mean_absolute_difference_as_percent_of_the_mean_size": 1.0, "mean_absolute_difference_in_changes_between_members_as_percent_of_their_mean_size": 11.8}, "B2GP-PLYP-D3(BJ) against ωB97M-V": {"on_each_member's_sign": {"agree": 10, "disagree": 0}, "on_each_pair's_order": {"agree": 39, "disagree": 0, "too_close_to_tell": 6}, "mean_difference": 0.015, "mean_absolute_difference_as_percent_of_the_mean_size": 0.3, "mean_absolute_difference_in_changes_between_members_as_percent_of_their_mean_size": 9.0}, "CCSD(T) against ωB97M-V": {"on_each_member's_sign": {"agree": 10, "disagree": 0}, "on_each_pair's_order": {"agree": 39, "disagree": 0, "too_close_to_tell": 6}, "mean_difference": 0.132, "mean_absolute_difference_as_percent_of_the_mean_size": 1.1, "mean_absolute_difference_in_changes_between_members_as_percent_of_their_mean_size": 8.1}}}, {"quantity": "the threshold at 0 K of dissociative attachment, with the electron on what remains, in eV", "methods_and_checks": ["A threshold is the least energy that an electron has to bring for the parts at rest, with no barrier or resonance calculated, and a negative one means that the step gives out energy. Single points in PySCF, in a triple-zeta basis with diffuse functions (quadruple zeta for CCSD(T)), on ωB97X-D3(BJ) structures, with a shared spin–orbit shift and, unless the value is vertical, zero-point energy. A member may never have been made. Each ion has the lowest form that any start reached. Other isomers weren't searched for, and may lie lower. Thresholds of attachment aren't checked against measurements."], "members": [{"note": "The methods disagree on the spin of TiCp⁻: the quintet is lower in PBE0-D3(BJ) and r²SCAN-D4, by up to 0.15 eV. The relaxed TiCp⁻ is taken as the triplet in every method. In r²SCAN-D4, TiCp⁻ slid away from the electronic state that it started in.", "ωB97M-V": 6.21, "PBE0-D3(BJ)": 6.27, "r²SCAN-D4": 6.4, "B2GP-PLYP-D3(BJ)": 6.3, "CCSD(T)": 6.21}, {"note": "In ωB97M-V, ZrCp⁻ is a mixture of spins (⟨S²⟩ is 2.20, against 2.00 for a pure triplet), and no energy is corrected for that.", "ωB97M-V": 6.29, "PBE0-D3(BJ)": 6.09, "r²SCAN-D4": 6.22, "B2GP-PLYP-D3(BJ)": 6.37, "CCSD(T)": 6.12}, {"note": "In ωB97M-V, HfCpF is a mixture of spins (⟨S²⟩ is 0.41, against 0.00 for a pure singlet), and no energy is corrected for that. In the reference determinant of CCSD(T), HfCp⁻ is a mixture of spins (⟨S²⟩ is 2.22, against 2.00 for a pure triplet), which makes CCSD(T) and B2GP-PLYP-D3(BJ) less sure.", "ωB97M-V": 6.7, "PBE0-D3(BJ)": 6.33, "r²SCAN-D4": 6.49, "B2GP-PLYP-D3(BJ)": 6.66, "CCSD(T)": 6.4}, {"note": "The methods disagree on the spin of VCp⁻: in CCSD(T) the quartet, at the neutral's structure, is 0.18 eV below the relaxed sextet that is given, in electronic energy. The methods disagree on the spin of VCp⁻: the quartet is lower in ωB97M-V, by up to 0.10 eV. The relaxed VCp⁻ is taken as the sextet in every method.", "ωB97M-V": 6.32, "PBE0-D3(BJ)": 6.11, "r²SCAN-D4": 6.11, "B2GP-PLYP-D3(BJ)": 6.27, "CCSD(T)": 6.39}, {"ωB97M-V": 4.88, "PBE0-D3(BJ)": 4.63, "r²SCAN-D4": 4.62, "B2GP-PLYP-D3(BJ)": 4.74, "CCSD(T)": 4.87}, {"ωB97M-V": 5.56, "PBE0-D3(BJ)": 5.41, "r²SCAN-D4": 5.41, "B2GP-PLYP-D3(BJ)": 5.68, "CCSD(T)": 5.46}, {"ωB97M-V": 4.8, "PBE0-D3(BJ)": 4.8, "r²SCAN-D4": 5.08, "B2GP-PLYP-D3(BJ)": 4.68, "CCSD(T)": 4.84}, {"note": "The singlet of NiCp⁻ lies too close to its triplet to be sure of its spin.", "ωB97M-V": 4.51, "PBE0-D3(BJ)": 4.41, "r²SCAN-D4": 4.63, "B2GP-PLYP-D3(BJ)": 3.94, "CCSD(T)": 4.51}, {"note": "PdCp⁻ has 2 stretched or broken Pd–C bonds (3.37 Å). So this value isn't comparable with an intact ion's. The singlet of PdCpF lies too close to its triplet to be sure of its spin.", "ωB97M-V": 2.37, "PBE0-D3(BJ)": 2.43, "r²SCAN-D4": 2.78, "B2GP-PLYP-D3(BJ)": 2.19, "CCSD(T)": 2.43}, {"note": "The methods disagree on the spin of SiCp⁻: the triplet is lower in r²SCAN-D4, by up to 0.04 eV. The relaxed SiCp⁻ is taken as the singlet in every method.", "ωB97M-V": 5.73, "PBE0-D3(BJ)": 5.5, "r²SCAN-D4": 5.58, "B2GP-PLYP-D3(BJ)": 5.7, "CCSD(T)": 5.55}]}]}